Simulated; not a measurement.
{"formula": "CeSi5", "space_group": "Immm", "property": "plasma frequency and Fermi velocity", "method": {"name": "r²SCAN", "program": "The DFT code and BoltzTraP2 26.3.1", "known_error": "In our tests on 28 metals, its plasma frequencies missed the measured ones by 13% in the median and were mostly too high, most of all in the magnets Fe and FeSn, at 1.7 and 2.6 times the measured."}, "notes": ["BoltzTraP2 interpolated the bands from 832 irreducible k-points. The sums over the Fermi surface are at 300 K, without spin–orbit coupling. The plasma frequency is Drude's, unscreened. All electrons are taken to have one mean free path λ, which isn't calculated. Correlations that make electrons heavier are left out.", "These are the figures of the magnetic order that is given, and can change much with that order.", "Where Ce's 4f states lie at the Fermi level, their correlation can make the real velocity and plasma frequency far lower.", "The remaining notes are on the crystal's structure and ground state.", "r²SCAN leaves the 4f electron of trivalent Ce at the Fermi level, which can make an insulator a metal. A partly filled 4f shell has several states in r²SCAN, and a calculation can end in one that is up to 0.1 eV per atom above the lowest."], "caution": "The crystal's structure or ground state is in some doubt; see the notes after the results.", "values": {"plasma_frequency_eV": 5.11, "rms_fermi_velocity_1e5_m_per_s": 5.79, "resistivity_times_mean_free_path_1e-16_ohm_m2": 12.4, "lowest_plasma_frequency_eV": 3.89, "highest_plasma_frequency_eV": 5.64, "resistivity_times_mean_free_path_along_best_axis_1e-16_ohm_m2": 10.6, "resistivity_times_mean_free_path_along_worst_axis_1e-16_ohm_m2": 17.8, "spin_polarisation_of_current_percent": -18}, "structure": {"cell": {"a": 3.739, "b": 6.044, "c": 9.294}, "sites": [["Ce", "2a", 0, 0, 0], ["Si", "2d", 0.5, 0, 0.5], ["Si", "8l", 0, 0.195, 0.3278]], "relaxed_in": "r²SCAN", "starting_structure": "a calculated one from the Materials Project"}, "ground_state": {"method": "r²SCAN", "program": "dft", "energy_above_hull_meV_per_atom": 154, "magnetic_order": "ferromagnetic", "kind_of_order_is_decided_in_this_method": false}, "notes_on_the_results": {"notes": ["The plasma frequency is 5.64 eV along a, 5.60 along c and 3.89 along b, with a root mean square of 5.11.", "The resistivity times λ is 10.6 × 10⁻¹⁶ Ω m² along c, 10.9 along a and 17.8 along b, with a harmonic mean of 12.4.", "The mean plasma frequency is 3.28 eV for the majority spin and 3.92 eV for the minority spin, which add in squares. In these sums the two spins have 0.28 and 0.24 states per eV and atom, with root-mean-square velocities of 5.05 and 6.56 × 10⁵ m/s. With one relaxation time, the current's spin polarisation is 18%, in favour of the minority spin.", "The remaining notes are on the crystal's structure and ground state.", "The magnetic order is undecided, since the lowest states are too close to rank with confidence. DFT often gives a metal weak moments that the real one lacks, so this one's may not be real."]}, "run_times": {"this_property": ["r²SCAN single point with band energies, 5 runs (6 atoms, 864 k-points, spin-polarised): from 27 s (bands at 120 k-points) to 56 s (bands at 832 k-points) on 16 vCPUs (AMD EPYC), summing to 3.4 min.", "BoltzTraP2, band interpolation and Boltzmann transport, 3 runs (6 atoms): from 10 s (8 bands, 120 irreducible k-points) to 15 s (9 bands, 832 irreducible k-points) on 4 vCPUs (AMD EPYC), summing to 37 s.", "Together these used 57 vCPU-minutes."]}}